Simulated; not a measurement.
{"formula": "Be3Mn4Si3O12S", "space_group": "P-43n", "property": "relaxed structure and ground state", "method": {"name": "LAK", "program": "VASP 6.6.1", "in_general": "The crystal is relaxed with density functional theory in VASP, a plane-wave PAW code, using LAK, a meta-GGA functional, with spin. DFT starts from a learned potential's guess (PET-MAD or PET-OMat) where that lies near the starting structure, and from the starting structure too where the guess goes far. A few collinear magnetic orders are tried wherever a moment survives, and the relaxation keeps the starting symmetry unless such an order lowers it. All this is at 0 K, for perfectly ordered crystals, without zero-point energy, spin–orbit coupling, a Hubbard U or long-range dispersion forces. VASP gives the energies, forces and stresses, and our own optimiser moves the atoms and the cell, with the stress corrected for the finite cutoff."}, "structure": {"cell": {"a": 8.302}, "sites": [["Be", "6c", 0.25, 0.5, 0], ["Mn", "8e", 0.1698, 0.1698, 0.1698], ["Si", "6d", 0.25, 0, 0.5], ["O", "24i", 0.0835, 0.3596, 0.6413], ["S", "2a", 0, 0, 0]], "relaxed_in": "LAK", "starting_structure": "a calculated one from the Materials Project", "before_relaxation": {"space_group": "P-43n", "cell": {"a": 8.387}, "sites": [["Be", "6c", 0.25, 0.5, 0], ["Mn", "8e", 0.1713, 0.1713, 0.1713], ["Si", "6d", 0.25, 0, 0.5], ["O", "24i", 0.0818, 0.3583, 0.6416], ["S", "2a", 0, 0, 0]]}}, "values": {"volume_Å3_per_atom": 12.44, "density_g_per_cm3": 3.22, "formation_energy_eV_per_atom": -2.655, "band_gap_eV": 3.57, "least_direct_gap_eV": 3.6, "magnetic_order": "antiferromagnetic", "net_spin_moment_μB_per_formula_unit": 0.0, "largest_atomic_spin_moment_μB": 4.09}, "notes_on_the_results": {"notes": ["Relaxed Be₃Mn₄Si₃O₁₂S: space group P-43n, 46 atoms in the primitive cell, 12.44 Å³ per atom, 3.22 g/cm³", "Neighbours: Be has 4 O at 1.64 Å [BeO₄ tetrahedron]. Mn has 3 O at 2.08 Å and 1 S at 2.44 Å [MnO₃S tetrahedron, angles 102 to 116°]. Si has 4 O at 1.63 Å [SiO₄ tetrahedron]. O has 1 Si at 1.63 Å, 1 Be at 1.64 Å and 1 Mn at 2.08 Å. S has 4 Mn at 2.44 Å. The shortest Be–Si distance is 2.94 Å, Be–Mn 3.15 Å, Mn–Si 3.15 Å and Mn–Mn 3.99 Å.", "Formation energy: −2.655 eV per atom, from hcp Be (space group P6_3/mmc), antiferromagnetic δ-Mn (space group Im-3m, not its usual form), Si (space group Fd-3m), O₂ molecules and orthorhombic S₈ (space group Fddd).", "Magnetism: antiferromagnetic, with no net moment. Spins are opposed in 2/3 of the Mn–Mn pairs at 3.99 Å and in 2/3 at 4.56 Å. The spins form alternating (100) layers, 1.3 to 2.8 Å apart. The moments within atomic spheres, whose radii are about 0.4 of each atom's shortest bond and so grow with it, are Mn ±4.09, O ±0.04 μB. A doubled cell would be over our limit of 80 atoms, so spins that are one cell apart were parallel in every start.", "This is the lowest state found from four collinear starts. On the structure relaxed from parallel spins, rougher runs with fewer k-points give the states these energies in meV per Mn, by the share of Mn–Mn pairs that are opposed: this order (2/3 at 4.01 Å and 2/3 at 4.56 Å), −28; 2/3 at 4.01 Å and 1/3 at 4.56 Å, −27; parallel, 0; none at 4.01 Å and all at 4.56 Å, +0.3. With each relaxed and with the full k-points, this state lies 29 meV per Mn below parallel spins.", "Band gap (LAK): 3.57 eV, indirect, from M to Γ. The least direct gap is 3.60 eV, at Γ."]}, "run_times": {"this_calculation": ["The learned potential PET-OMat, first guess at the structure, which DFT may not use (46 atoms): 10 s on 4 vCPUs (Intel Xeon).", "VASP, LAK single point, 3 runs (46 atoms, 3×3×3 k-mesh, spin-polarised, light settings): 15 to 16 min each on 4 vCPUs (AMD EPYC), summing to 47 min.", "VASP, LAK single point, 4 runs (46 atoms, spin-polarised): from 9.2 min (3×3×3 k-mesh, light settings) to 25 min (36 k-points) on 16 vCPUs (AMD EPYC), summing to 63 min.", "The learned potential PET-OMat, finite-difference Hessian to precondition DFT's relaxation, 2 runs (46 atoms): 8 to 17 s each on 4 vCPUs.", "VASP, LAK relaxation (46 atoms, 3×3×3 k-mesh, spin-polarised, 4 steps): 39 min on 16 vCPUs (AMD EPYC).", "VASP, LAK relaxation (46 atoms, 3×3×3 k-mesh, spin-polarised, 4 steps): 23 min on 32 vCPUs (AMD EPYC).", "VASP, LAK single point with band energies (46 atoms, 36 k-points, bands at 110 k-points, spin-polarised): 5.5 h on 16 vCPUs (Intel Xeon).", "Together these used 132 vCPU-hours."]}}